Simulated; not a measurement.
{"formula": "DyPS4", "space_group": "I4_1/acd", "property": "point defect", "of": {"defect": "N on S's site", "site": ["S", "32g", 0.0661, 0.0042, 0.8394]}, "method": {"name": "HSE06 supercell at one k-point, with the atoms held where r²SCAN left them after a search in PBEsol, and corrected for its size", "program": "VASP 6.6.1, with our DFT code for the band gap and the permittivities, and pydefect 0.10.1 for the correction", "known_error": "Only two deep acceptors' levels were checked, which were 0.06 and 0.13 eV deeper than measured; it binds localised holes less deeply than our study in r²SCAN, by up to 2 eV in the widest gaps."}, "notes": ["Only the nearest neighbours are listed, so longer bonds may be left out.", "The remaining notes are on the crystal's structure and ground state.", "Dy is calculated as trivalent, with its 4f electrons held in the core, so their moment and levels are left out. Its PAW file is pslibrary's, regenerated with an added f projector that was set by agreement with VASP.", "The gap in r²SCAN is usually too narrow, but the 4f levels that are left out, above all Pr's and Tb's, can really lie inside a wide gap, and make the real one narrower still."], "caution": "Some of these results are doubtful; see the notes after them.", "structure": {"origin_choice": 2, "cell": {"a": 10.723, "c": 19.05}, "sites": [["Dy", "8a", 0, 0.25, 0.375], ["Dy", "8b", 0, 0.25, 0.125], ["P", "16e", 0.0376, 0, 0.25], ["S", "32g", 0.0661, 0.0042, 0.8394], ["S", "32g", 0.0878, 0.1134, 0.0033]], "relaxed_in": "r²SCAN", "starting_structure": "a measured one from the Crystallography Open Database"}, "values": {"host_band_gap_eV": 3.21, "stable_charges": [3, 1, -1], "transition_levels": [{"charges": "+3/+1", "above_valence_band_eV": 0.42, "below_conduction_band_eV": 2.79}, {"charges": "+1/-1", "above_valence_band_eV": 0.73, "below_conduction_band_eV": 2.48}]}, "ground_state": {"method": "r²SCAN", "program": "our DFT code", "energy_above_hull_meV_per_atom": 0, "magnetic_order_without_4f_moments": "none"}, "notes_on_the_results": {"notes": ["Charges from +3 to −1 were calculated, in a supercell of 48 atoms whose images lie 10.7 Å apart. There, at one mean-value k-point, away from Γ, VASP relaxed 18 defect structures with PBEsol, and then, with r²SCAN, the best at each charge that the defect held. A relaxation stops, often at its first step in the second functional, once it is predicted to gain under 4 meV more in the first or 8 meV in the second, and that gain is counted. One that runs out of steps may have up to 50 meV left. The size correction (after Kumagai and Oba) uses a static permittivity of 10.3 to 11.7 by axis. Of two sites it is on the one that is lowest at a charge of −1, by 0.16 eV in PBEsol. Its other charges were started only there, and on another site its levels may differ.", "VASP then ran HSE06 on five of the defect's structures and on the perfect cell, with the atoms held. Those are the states that were stable in r²SCAN or might become so, and the hybrid hasn't tested any other charge. The valence-band top is the perfect cell's highest level, moved by r²SCAN's step from its k-point to the true top, and the gap of 3.2 eV is HSE06's by our DFT code. The 4f electrons of Dy are held in the core, so any band edge, level or trapping that they would bring is left out.", "As the Fermi level rises through the gap, the defect's charge goes from +3 to +1, then −1. (+3/+1) lies 0.42 eV above the valence-band top and 2.79 eV below the conduction-band bottom. It takes more than one electron at once (negative U), and there the charge +2 lies 0.45 eV higher. (+1/−1) lies 0.73 eV above the valence-band top and 2.48 eV below the conduction-band bottom. It takes more than one electron at once (negative U), and there the charge 0 lies 0.17 eV higher.", "Counting from the valence-band top, the study from r²SCAN's energies, in the same gap, has (+3/+1) at 0.39 eV; (+1/0) unsettled at 0.44 eV; (0/−1) at 0.85 eV. That study's energy at a charge of 0 isn't plain r²SCAN's, whose self-interaction tends to spread a carrier. The trapped hole's energy is taken from its orbital, as calculated in the same structure without that carrier.", "At a charge of −1, it has 1 P at 1.59 Å and 2 Dy at 2.30 Å, where S had 1 P at 2.03 Å and 2 Dy at 2.81 to 2.90 Å, and lies 0.4 Å off the site. At a charge of +1, it has 1 P at 1.61 Å, 1 S at 1.87 Å and 1 Dy at 2.26 Å, where S had 1 P at 2.03 Å and 2 Dy at 2.81 to 2.90 Å (of which 1 Dy is now 4.45 Å away), and lies 1.7 Å off the site. At a charge of +3, it has 1 P at 1.65 Å, 1 S at 1.66 Å and 1 Dy at 2.27 Å, where S had 1 P at 2.03 Å and 2 Dy at 2.81 to 2.90 Å (of which 1 Dy is now 3.76 Å away), and lies 0.8 Å off the site, and one S atom has moved 1.9 Å towards the defect's site, and two S have formed a bond of 2.15 Å.", "With self-interaction taken out, the study in r²SCAN traps a hole 0.85 eV from the valence-band top, at a charge of 0. Methods can differ by half an eV or more on such a carrier, even on one structure.", "HSE06 often makes so wide a gap too narrow, by a few tenths of an eV or, in the widest, by over 2 eV, so levels may lie further from one edge or both than is given, and one just inside the true gap may be missed."]}, "run_times": {"this_property": ["Our DFT code, r²SCAN single point (48 atoms, 16 k-points): 21 s on 4 vCPUs (Intel Xeon).", "Our DFT code, HSE06 single point with band energies (48 atoms, 2×2×2 k-mesh, bands at 2 k-points): 3.8 min on 32 vCPUs (AMD EPYC).", "Our DFT code, r²SCAN single point with band energies (48 atoms, 16 k-points, bands at 4 k-points): 16 s on 16 vCPUs (AMD EPYC).", "Our DFT code, r²SCAN DFPT Γ-point phonons, permittivity and Born charges with their ground state (48 atoms, 16 k-points, 16-point k-mesh for the field's response in a reduced basis): 17 min on 32 vCPUs (AMD EPYC).", "pydefect, finite-size charge corrections, 32 runs: 2 to 4 s each on 4 vCPUs, summing to 76 s.", "Its runs, timed or not, include those on the perfect crystal, and the semilocal search for the defect's structures."]}}